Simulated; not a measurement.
{"formula": "Ti6Ni5Ir", "space_group": "C2/m", "property": "magnetic ground state among collinear orders", "method": {"name": "r²SCAN", "program": "dft", "known_error": "On metals of V to Ni other than oxides and halides in our tests, it told rightly whether a magnet has a net moment or is an antiferromagnet in 82 of 96, made strong magnets' net moments 14% too large on average, and gave moments to 13 of 22 that have no magnetic order. Its competing phases and elements may have used any of our builds. Put on one zero, their energies agreed within 0.13 meV per atom in nine of ten, but about one magnetic run in fifty ended in another state."}, "notes": ["The moments are spins alone, and a site's is that within a sphere whose radius is about 0.4 of its atom's shortest bond.", "A label such as Ti1 counts that element's sites, in the structure's order.", "The values with spin–orbit coupling rest on a further run, with no atom moved and the spins started along c. All the others leave it out.", "Plain r²SCAN's moments in the antiferromagnetic metals that we tested were about right where the measured ones are large, but 1 to 2 μB too high where those are about 2 μB or less. Plain r²SCAN also gives moments, small or large, to many metals that have no magnetic order."], "caution": "Some of these results are doubtful; see the notes after them.", "structure": {"cell": {"a": 13.639, "b": 5.972, "c": 4.33, "beta": 111.8}, "sites": [["Ti", "4g", 0, 0.2442, 0], ["Ti", "8j", 0.1746, 0.2486, 0.705], ["Ni", "2c", 0, 0, 0.5], ["Ni", "4i", 0.1574, 0, 0.224], ["Ni", "4i", 0.3429, 0, 0.79], ["Ir", "2d", 0, 0.5, 0.5]], "relaxed_in": "r²SCAN", "starting_structure": "a calculated one from the Alexandria database"}, "values": {"magnetic_order": "antiferromagnetic", "kind_of_order_is_decided_in_this_method": false, "net_moment_μB_per_formula_unit": 0.0, "site_moments_μB": {"Ti1": [0.05, -0.05, 0.02, -0.02], "Ti2": [0.47, -0.47, 0.42, -0.42, 0.36, -0.36], "Ni1": [0.56, -0.56], "Ni2": [0.13, -0.13, 0.09, -0.09], "Ni3": [0.09, -0.09]}, "with_spin_orbit": {"sizes_of_spin_moments_μB": {"Ti": {"from": 0.02, "to": 0.47}, "Ni": {"from": 0.08, "to": 0.56}}}, "without_it_on_the_same_k_points": {"sizes_of_spin_moments_μB": {"Ti": {"from": 0.02, "to": 0.47}, "Ni": {"from": 0.08, "to": 0.56}}}, "list_of_orders": [{"order": "spins opposed in none of the Ni1–Ti2 pairs at 2.66 Å, all of the Ti2–Ti2 pairs at 3.18 Å and none of the Ni1–Ni1 pairs at 7.25 Å", "energy_meV_per_magnetic_atom": -1.3}, {"order": "the ground state's order (spins opposed in 1/4 of the Ni1–Ti2 pairs at 2.66 Å, all of the Ti2–Ti2 pairs at 3.18 Å and half of the Ni1–Ni1 pairs at 7.25 Å)", "energy_meV_per_magnetic_atom": -1.2}, {"order": "parallel spins", "energy_meV_per_magnetic_atom": 0}]}, "ground_state": {"method": "r²SCAN", "program": "dft", "energy_above_hull_meV_per_atom": 34}, "notes_on_the_results": {"notes": ["By their coarse meshes of k-points, the list's energies can be several meV off.", "The magnetic order is undecided, since the lowest states are too close to rank with confidence. One of them has a net moment of 3.3 μB per formula unit, and the values are for another. Spins are parallel out to 2.62 Å, and opposed in 1/4 of the Ni1–Ti2 pairs at 2.66 Å and in half of the Ti2–Ti2 pairs at 2.97 Å.", "This is the lowest state found from 21 collinear starts. The list's distances and energies, per magnetic atom, are from rougher runs with fewer k-points, on the structure relaxed from parallel spins. With the two compared states relaxed and with the full k-points, this state lies 1.4 meV per magnetic atom below parallel spins. The order that is lowest in the list has no final run to set against this one, so the pattern of the opposed spins is in doubt. The list leaves out further states, from +0.9 up. The atoms that count as magnetic here are 2/3 of the Ti and 1/5 of the Ni.", "In its magnetic order, a distortion shifts atoms by up to 0.06 Å, which is averaged out in the structure that is given."]}}